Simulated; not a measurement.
{"formula": "NaBa4CuO4(CO3)2", "space_group": "I-42m", "property": "Seebeck coefficient against doping and temperature", "of": {"carriers": "holes"}, "method": {"name": "Boltzmann equation at a constant relaxation time, on HSE06's bands with spin–orbit coupling, as our own script fitted them to its levels and r²SCAN's", "program": "The DFT code and BoltzTraP2 26.3.1", "known_error": "In our only tests with gaps over 1 eV in r²SCAN, on three oxides and TiCoSb, whose gaps reach 2.2 eV, it fell short of all 14 measured coefficients, typically by a third."}, "notes": ["BoltzTraP2 interpolated the bands from 89 k-points that symmetry leaves distinct, and misses further points near the edges by about 1 meV.", "Each mass is that of one parabolic band with as many holes and the same conductivity or Seebeck coefficient.", "While one sign of carrier conducts, the coefficient depends on how the relaxation time changes with energy, and not on its length. The second set of values has scattering in proportion to the density of states, which in doped crystals missed measurements by more, nearly always falling short, and sometimes had the wrong sign.", "The highest power factor is sought among the dopings of 10¹⁷ to 10²¹ per cm³ that give the coefficient the carriers' own sign, and leave the Fermi level within 0.5 eV of the gap.", "Doping only moves the Fermi level in the static crystal's bands, which is crude at 10²¹ per cm³. Phonon drag and polarons are left out, and whether the crystal can be so doped or so heated isn't calculated.", "The remaining notes are on the crystal's structure and ground state.", "In our tests on oxides and fluorides of Cu or Ag that is beyond divalent, the gap in r²SCAN was typically 45 to 65% narrower than HSE06's, which may itself be too wide."], "caution": "Some of these results are doubtful; see the notes after them.", "structure": {"cell": {"a": 5.826, "c": 15.427}, "sites": [["Na", "2a", 0, 0, 0], ["Ba", "8h", 0, 0.5, 0.1173], ["Cu", "2b", 0, 0, 0.5], ["C", "4e", 0, 0, 0.2322], ["O", "4e", 0, 0, 0.148], ["O", "8i", 0.1367, 0.1367, 0.2722], ["O", "8i", 0.2229, 0.2229, 0.5024]], "relaxed_in": "r²SCAN", "starting_structure": "a calculated one from the Materials Project"}, "values": {"net_doping_per_cm3": [1e+18, 1e+19, 1e+20, 1e+21], "seebeck_coefficient_microvolt_per_K": {"300 K": [629, 431, 234, 45], "600 K": [688, 490, 292, 105], "900 K": [732, 534, 336, 150]}, "seebeck_coefficient_with_scattering_by_density_of_states_microvolt_per_K": {"300 K": [622, 424, 228, 27], "600 K": [672, 474, 275, 75], "900 K": [702, 504, 305, 107]}, "seebeck_coefficient_by_axis_microvolt_per_K": {"a": {"300 K": [630, 431, 234, 45], "600 K": [688, 490, 292, 104], "900 K": [732, 533, 336, 149]}, "c": {"300 K": [549, 351, 162, 152], "600 K": [747, 550, 365, 214], "900 K": [834, 636, 440, 245]}}, "conductivity_over_relaxation_time_1e18_per_ohm_m_s": {"300 K": [0.013, 0.13, 1.3, 11], "600 K": [0.012, 0.12, 1.2, 10], "900 K": [0.011, 0.11, 1.0, 9.4]}, "conductivity_over_relaxation_time_by_axis_1e18_per_ohm_m_s": {"a": {"300 K": [0.019, 0.19, 1.9, 17], "600 K": [0.018, 0.18, 1.7, 15], "900 K": [0.016, 0.16, 1.6, 14]}, "c": {"300 K": [9.9e-05, 0.00096, 0.0075, 0.07], "600 K": [7.9e-05, 0.00079, 0.0078, 0.11], "900 K": [0.00011, 0.0011, 0.011, 0.14]}}, "fermi_level_below_the_valence_band_top_eV": {"300 K": [-0.14, -0.08, -0.01, 0.12], "600 K": [-0.31, -0.19, -0.07, 0.11], "900 K": [-0.51, -0.33, -0.14, 0.08]}, "conductivity_mass_in_electron_masses": {"300 K": [2.2, 2.2, 2.3, 2.5], "600 K": [2.4, 2.4, 2.4, 2.7], "900 K": [2.7, 2.7, 2.7, 3.0]}, "seebeck_mass_in_electron_masses": {"300 K": [2.9, 2.9, 2.8, 1.5], "600 K": [2.3, 2.3, 2.2, 1.9], "900 K": [2.1, 2.1, 2.1, 2.0]}, "highest_power_factor_over_relaxation_time_1e10_W_per_m_K2_s": {"300 K": 7.7, "600 K": 14, "900 K": 21}, "doping_at_that_power_factor_per_cm3": {"300 K": 2e+20, "600 K": 4e+20, "900 K": 9e+20}, "seebeck_coefficient_at_that_power_factor_microvolt_per_K": {"300 K": 169, "600 K": 174, "900 K": 161}, "gap_of_these_bands_eV": 2.8}, "ground_state": {"method": "r²SCAN", "program": "dft", "energy_above_hull_meV_per_atom": 0, "magnetic_order": "none"}, "notes_on_the_results": {"notes": ["The bands are r²SCAN's, corrected by a fit to HSE06's own levels at 47 k-points. Near the edges the fit misses a point that is left out of it by about 10 meV, on average.", "The bands have a gap of 2.80 eV, against a gap of 1.53 eV in r²SCAN with spin–orbit coupling.", "Within 0.3 eV of their top, the valence bands have maxima at the zone-boundary point k = (0, 0, 1) (one valley). Here k is in the reciprocal axes of the conventional cell. Valleys with a barrier of under 15 meV between them count as one.", "The values without an axis are for grains of all orientations side by side. It can conduct under 5% as well along c as it does at best, so the coefficient there is of little use."]}, "run_times": {"this_property": ["r²SCAN+SOC single point with band energies, 4 runs (18 atoms, 32 k-points): from 12 s (bands at 5 k-points) to 52 s (bands at 97 k-points) on 16 vCPUs (AMD EPYC), summing to 1.7 min.", "Gaussian-process model of a hybrid's correction to the bands, 4 runs: 1 to 3 s each on 4 vCPUs (Intel Xeon), summing to 7 s.", "HSE06+SOC single point with band energies, 3 runs (18 atoms, 16 k-points, light settings): from 2.7 min (bands at 12 k-points) to 3.6 min (bands at 18 k-points) on 16 vCPUs (AMD EPYC), summing to 9.1 min.", "BoltzTraP2, band interpolation and Boltzmann transport (18 atoms, 16 bands, 89 irreducible k-points): 5 s on 4 vCPUs (Intel Xeon).", "BoltzTraP2, band interpolation and search for valleys (18 atoms, 16 bands, 89 irreducible k-points): 3 s on 4 vCPUs (Intel Xeon).", "Together these used 2.9 vCPU-hours."]}}